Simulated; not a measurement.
{"formula": "SnSe2", "space_group": "P6_3mc", "property": "dielectric response", "method": {"name": "r²SCAN perturbation theory for the field, and r²SCAN+rVV10 finite displacements for the vibrations, at 0 K", "program": "dft", "known_error": "In our tests against measurements, in r²SCAN, electronic permittivities of main-group and closed-shell compounds were typically 4% too high (65 crystals), and static ones under 20 were 4% off (85, mostly measured at room temperature)."}, "notes": ["In our tests on crystals that have gaps under 1.5 eV and no Pb or Bi, the electronic permittivity was up to 40% off.", "The indices and the reflectance, at normal incidence, hold well below the gap and above the vibrations, and the polarisability is by Clausius and Mossotti's relation. A single permittivity is a mean over directions, and the single index and the reflectance follow from the mean electronic permittivity. The principal indices are listed lowest first, and the birefringence is their spread.", "Tensors have x along a and y in the plane of a and b, and a Born tensor is that of the atom at its site's listed position, with a row for each direction of the field. An element's sites are numbered in the structure's order.", "The listed frequencies are harmonic, at Γ and transverse, with each degenerate set given once. Stability away from Γ wasn't calculated.", "The static permittivity is for a cell that keeps its shape, so it leaves out any part from a piezoelectric strain.", "The values leave out spin–orbit coupling."], "caution": "Some of these results are doubtful; see the notes after them.", "structure": {"cell": {"a": 3.825, "c": 12.457}, "sites": [["Sn", "2b", "1/3", "2/3", 0], ["Se", "2a", 0, 0, 0.1267], ["Se", "2b", "1/3", "2/3", 0.3735]], "relaxed_in": "r²SCAN+rVV10", "starting_structure": "a calculated one from the Alexandria database"}, "values": {"static_permittivity": 16.3, "electronic_permittivity": 9.15, "ionic_permittivity": 7.17, "refractive_index": 3.03, "principal_refractive_indices": [2.756, 3.151, 3.151], "birefringence": 0.395, "reflectance_below_the_gap": 0.253, "electronic_polarisability_Å3_per_formula_unit": 13.8, "static_permittivity_tensor": [[20.4, 0, 0], [0, 20.4, 0], [0, 0, 8.1]], "electronic_permittivity_tensor": [[9.93, 0, 0], [0, 9.93, 0], [0, 0, 7.6]], "born_charges_e": [{"site": "Sn", "mean": 3.95, "tensor": [[4.99, 0, 0], [0, 4.99, 0], [0, 0, 1.86]]}, {"site": "Se1", "mean": -1.97, "tensor": [[-2.48, 0, 0], [0, -2.48, 0], [0, 0, -0.95]]}, {"site": "Se2", "mean": -1.98, "tensor": [[-2.51, 0, 0], [0, -2.51, 0], [0, 0, -0.91]]}], "infrared_active_frequencies_cm-1": [118, 148, 188, 251], "permittivity_that_each_adds": [0.01, 6.99, 0.0, 0.17], "other_optical_frequencies_cm-1": [23, 37, 112, 152, 187, 259], "highest_polar_longitudinal_frequency_cm-1": 259}, "measured": ["Measured on SnSe2 (P-3m1): electronic permittivity 10.7 (in the basal plane).", "Measured on SnSe2 (P-3m1): electronic permittivity 9.4 (along c).", "Measured on SnSe2 (P-3m1): refractive index 2.88 (at 589 nm, least principal value).", "Measured on SnSe2 (P-3m1): refractive index 3.26 (in the basal plane).", "Measured on SnSe2 (CdI2 type, P-3m1): size of the birefringence 0.38 (single crystal, at 1000 nm).", "Measured on SnSe2 (P-3m1): static permittivity 10 (along c, infrared reflectivity).", "Measured on SnSe2 (P-3m1): static permittivity 23.2 (in the basal plane, infrared reflectivity)."], "ground_state": {"method": "r²SCAN+rVV10", "program": "dft", "energy_above_hull_meV_per_atom": 0, "magnetic_order": "none"}, "notes_on_the_results": {"notes": ["The least direct gap is only 1.00 eV in r²SCAN+rVV10, whose gaps are usually too narrow, so the electronic permittivity and the figures that grow with it may be too large. In our tests r²SCAN's ε∞ was 7% above measurement in GaAs, but 29% in Cu₂O, whose band edge has d states.", "Of the 7.17 that the ions add to the mean permittivity, 6.99 comes from the vibration at 148 cm⁻¹ (kinetic energy 57% Sn and 43% Se). The polar vibrations' mean frequency, weighted by what each adds and taken over inverse squares, is 149 cm⁻¹.", "The lowest optical vibration's kinetic energy is 54% Se and 46% Sn, and the highest one's 57% Sn and 43% Se.", "The remaining notes are on the crystal's structure and ground state.", "At its size, the gap in r²SCAN+rVV10 is typically 20 to 40% too narrow, by our tests, and can be under half the real one."]}, "run_times": {"this_property": ["r²SCAN+rVV10 finite-difference Γ-point phonons with their ground state (6 atoms, 192 k-points): 35 s on 16 vCPUs (AMD EPYC).", "r²SCAN DFPT permittivity and Born charges with their ground state (6 atoms, 192 k-points, 576-point k-mesh for the density and further k-points of its own for the field's response): 1.7 min on 4 vCPUs (AMD EPYC).", "Together these used 16 vCPU-minutes."]}}